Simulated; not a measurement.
{"formula": "GdScS3", "space_group": "Pnma", "property": "magnetic ordering temperature, exchange couplings and magnons", "method": {"name": "r²SCAN fit to collinear orders' energies, with a classical Monte Carlo", "program": "The DFT code and UppASD 6.0.2", "known_error": "Our tests had too few crystals with such spins to give its error."}, "notes": ["These values belong to the calculated collinear order, which may well not be the real one, and another order would have others.", "The couplings are from the energies of collinear orders, with the relaxed crystal held. 15 runs were made, in cells of up to 40 atoms. The k-meshes have 12 to 24 points.", "The Curie–Weiss temperature is much rougher than an ordering temperature, and can have the wrong sign where couplings compete.", "A coupling's neighbours are the number of such pairs that an atom of its first site has, on average.", "With the same couplings, quantum spins S would have mean-field and Curie–Weiss temperatures (S + 1)/S times as large as these classical ones.", "The model leaves out the spins' dipolar energy, which matters where they order at a few kelvin.", "The remaining notes are on the crystal's structure and ground state.", "The gap in r²SCAN is typically 20 to 30% too narrow, by our tests.", "r²SCAN can choose the wrong magnetic order, or give one to a crystal that really has none."], "caution": "Some of these results are doubtful; see the notes after them.", "values": {"neel_temperature_K": null, "mean_field_temperature_K": null, "curie_weiss_temperature_K": -1.3, "model_keeps_the_order": null, "magnon_bandwidth_meV": null, "mean_spins_with_what_they_induce_μB": {"Gd": 7.0}, "chief_couplings": [{"pair": "Gd–Gd", "distance_Å": 4.45, "neighbours": 2, "spins": "parallel", "J_meV": 0.15}, {"pair": "Gd–Gd", "distance_Å": 4.99, "neighbours": 2, "spins": "opposed", "J_meV": 0.03}, {"pair": "Gd–Gd", "distance_Å": 5.12, "neighbours": 2, "spins": "parallel", "J_meV": -0.1}, {"pair": "Gd–Gd", "distance_Å": 6.12, "neighbours": 4, "spins": "opposed", "J_meV": -0.12}, {"pair": "Gd–Gd", "distance_Å": 6.42, "neighbours": 2, "spins": "parallel", "J_meV": 0.04}, {"pair": "Gd–Gd", "distance_Å": 7.41, "neighbours": 2, "spins": "opposed", "J_meV": -0.05}]}, "structure": {"cell": {"a": 7.055, "b": 9.525, "c": 6.418}, "sites": [["Gd", "4c", 0.0993, 0.25, 0.4611], ["Sc", "4a", 0, 0, 0], ["S", "4c", 0.4549, 0.25, 0.6396], ["S", "8d", 0.1855, 0.5681, 0.6769]], "relaxed_in": "r²SCAN", "starting_structure": "a measured one from the Crystallography Open Database"}, "ground_state": {"method": "r²SCAN", "program": "dft", "energy_above_hull_meV_per_atom": 0, "magnetic_order": "antiferromagnetic", "kind_of_order_is_decided_in_this_method": false}, "notes_on_the_results": {"notes": ["They are fitted to E = −Σ J e·e over pairs of unit vectors, so a positive J favours parallel spins. There are 7 couplings, out to 7.4 Å, which take in those of longer bonds. Of the couplings, 1 is too small to tell from none, and taken as none. The fit misses the energies by 0.01 meV per spin, where those energies span 0.64 meV per spin.", "All of one atom's couplings add up to: Gd +0.68 meV. In such a sum each counts as positive where it favours this order. In the model, parallel spins lie 0.51 meV per spin above this order, with the structure held.", "Cooled in UppASD, the model ends in a spiral or canted state, 0.02 meV per spin below this order. That gain is 5.6% of the cooled state's energy. In that state the Gd–Gd pairs at 5.12 Å that are parallel in this order have a mean cosine of −0.09, and the Gd–Gd pairs at 6.12 Å that are opposed in this order have a mean cosine of −0.87. The gain is under twice what the fit misses its own energies by, so it doesn't show which state is really lower.", "In a classical Monte Carlo (UppASD) the cooled state orders at 1.6 K, against 2.8 K in mean field. Since that state isn't the collinear order that was calculated, neither of its temperatures is given as a value.", "The remaining notes are on the crystal's structure and ground state.", "The magnetic order is undecided, since the lowest states are too close to rank with confidence.", "The gap depends on the order: in r²SCAN and on the same k-points, another state, with a net moment of 3.5 μB per formula unit, has a gap that is 0.07 eV narrower."]}, "run_times": {"this_property": ["r²SCAN single point, 4 runs (20 atoms, 24 k-points, spin-polarised): 20 to 33 s each on 4 vCPUs (AMD EPYC), summing to 1.8 min.", "r²SCAN single point, 11 runs (40 atoms, spin-polarised): from 14 s to 35 s (both of those: 12 k-points) on 16 vCPUs (AMD EPYC), summing to 3.9 min.", "UppASD, classical Heisenberg Monte Carlo temperature scan with the model's ground state (4 spins and 28 couplings per cell, supercells of some thousands of spins): 23 s on 16 vCPUs (AMD EPYC).", "Together these used 76 vCPU-minutes."]}}